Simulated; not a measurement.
{"formula": "FeCo8", "space_group": "I4/mmm", "property": "magnetic ground state among collinear orders", "method": {"name": "r²SCAN", "program": "dft", "known_error": "On metals of V to Ni other than oxides and halides in our tests, it told rightly whether a magnet has a net moment or is an antiferromagnet in 82 of 96, made strong magnets' net moments 14% too large on average, and gave moments to 13 of 22 that have no magnetic order. Its competing phases and elements may have used one too. Put on one zero, their energies agreed within 0.13 meV per atom in nine of ten, but about one magnetic run in fifty ended in another state."}, "notes": ["The moments are spins alone, and a site's is that within a sphere whose radius is about 0.4 of its atom's shortest bond.", "A label such as Co1 counts that element's sites, in the structure's order.", "Moments that are too large can reverse the polarisation's sign, as they do in iron.", "r²SCAN puts the magnetic metals Cr, Fe and Co too low in energy beside many of their compounds, so one that has been made can seem unstable, most of all where that element is among its competing phases.", "In our tests r²SCAN made most magnetic metals' net moments too large, a few by over half. A weak moment can be several times too large, and even a large one may not be real."], "caution": "Some of these results are doubtful; see the notes after them.", "values": {"magnetic_order": "ferromagnetic", "kind_of_order_is_decided_in_this_method": true, "net_moment_μB_per_formula_unit": 17.49, "magnetisation_T": 2.07, "site_moments_μB": {"Fe": 2.95, "Co1": 1.96, "Co2": 1.93}, "spin_polarisation_at_fermi_level_percent": -60, "list_of_orders": [{"order": "parallel spins", "energy_meV_per_magnetic_atom": 0}, {"order": "Co opposed to Fe (spins opposed in none of the Co1–Co1 pairs at 2.45 Å, none of the Co1–Co2 pairs at 2.48 Å and all of the Co1–Fe pairs at 2.51 Å)", "energy_meV_per_magnetic_atom": 177}, {"order": "spins opposed in half of the Co1–Co1 pairs at 2.45 Å, none of the Co1–Co2 pairs at 2.48 Å and half of the Co1–Fe pairs at 2.51 Å", "energy_meV_per_magnetic_atom": 225}]}, "structure": {"cell": {"a": 7.482, "c": 3.523}, "sites": [["Fe", "2a", 0, 0, 0], ["Co", "8h", 0.3308, 0.3308, 0], ["Co", "8i", 0.3369, 0, 0]], "relaxed_in": "r²SCAN", "starting_structure": "a calculated one from the Open Quantum Materials Database"}, "ground_state": {"method": "r²SCAN", "program": "dft", "energy_above_hull_meV_per_atom": 44}, "notes_on_the_results": {"notes": ["By their coarse meshes of k-points, the list's energies can be several meV off.", "The polarisation is averaged over about 0.1 eV, and is negative since it favours the minority spin.", "This is the lowest state found from 11 collinear starts. The list's distances and energies, per Fe or Co atom, are from rougher runs with fewer k-points, on the structure relaxed from parallel spins. With the full k-points, and relaxed only where that promised a gain, the best other state lies 175 meV per Fe or Co atom higher. The list leaves out further states, from +260 up."]}}